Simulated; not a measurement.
{"formula": "BaCu2SnS4", "space_group": "P3_121", "property": "dielectric response", "method": {"name": "r²SCAN perturbation theory, at 0 K", "program": "dft", "known_error": "In our tests against measurements, in r²SCAN, electronic permittivities over 5, in transition metals' compounds, were typically 16% too high (12 crystals), and static ones under 20 in those compounds were 13% off (10, mostly measured at room temperature)."}, "notes": ["In our tests on crystals that have gaps under 1.5 eV and no Pb or Bi, the electronic permittivity was up to 40% off.", "Our six compounds of Cu had electronic permittivities 15 to 38% too high.", "The indices and the reflectance, at normal incidence, hold well below the gap and above the vibrations, and the polarisability is by Clausius and Mossotti's relation. A single permittivity is a mean over directions, and the single index and the reflectance follow from the mean electronic permittivity. The principal indices are listed lowest first, and the birefringence is their spread.", "Tensors have x along a and y in the plane of a and b, and a Born tensor is that of the atom at its site's listed position, with a row for each direction of the field. An element's sites are numbered in the structure's order.", "The listed frequencies are harmonic, at Γ and transverse, with each degenerate set given once. Stability away from Γ wasn't calculated.", "The static permittivity is for a cell that keeps its shape, so it leaves out any part from a piezoelectric strain.", "The values leave out spin–orbit coupling.", "The remaining notes are on the crystal's structure and ground state.", "r²SCAN puts Cu's and Ag's filled d levels too high, so such a compound's gap is typically 0.6 to 1.1 eV too narrow, and can close."], "caution": "Some of these results are doubtful; see the notes after them.", "values": {"static_permittivity": 11.6, "electronic_permittivity": 7.85, "ionic_permittivity": 3.76, "refractive_index": 2.8, "principal_refractive_indices": [2.755, 2.826, 2.826], "birefringence": 0.07, "reflectance_below_the_gap": 0.225, "electronic_polarisability_Å3_per_formula_unit": 30.8, "static_permittivity_tensor": [[11.8, 0, 0], [0, 11.8, 0], [0, 0, 11.2]], "electronic_permittivity_tensor": [[7.98, 0, 0], [0, 7.98, 0], [0, 0, 7.59]], "born_charges_e": [{"site": "Ba", "mean": 2.79, "tensor": [[2.23, 0, 0], [0, 3.15, -0.57], [0, -0.16, 3.0]]}, {"site": "Cu", "mean": 0.74, "tensor": [[0.72, 0.13, 0.08], [-0.15, 0.67, 0.15], [-0.12, -0.08, 0.81]]}, {"site": "Sn", "mean": 3.06, "tensor": [[2.76, 0, 0], [0, 3.64, 0.6], [0, 0.28, 2.78]]}, {"site": "S1", "mean": -1.88, "tensor": [[-1.91, 0.01, -0.27], [0.13, -1.64, 0.36], [-0.25, 0.46, -2.08]]}, {"site": "S2", "mean": -1.79, "tensor": [[-2.26, -0.02, 0.06], [0.24, -1.48, 0.17], [0.2, 0.13, -1.62]]}], "infrared_active_frequencies_cm-1": [48, 55, 63, 68, 74, 77, 78, 87, 92, 93, 95, 101, 118, 124, 131, 132, 133, 160, 170, 179, 185, 190, 201, 239, 240, 250, 253, 282, 283, 315, 335, 338, 346, 350, 358], "permittivity_that_each_adds": [0.0, 0.01, 0.13, 0.15, 0.02, 0.03, 0.17, 0.0, 0.0, 0.01, 0.0, 0.16, 0.1, 0.1, 0.0, 0.05, 0.0, 0.06, 0.0, 0.62, 0.05, 0.46, 0.51, 0.27, 0.26, 0.0, 0.12, 0.02, 0.0, 0.0, 0.02, 0.16, 0.0, 0.13, 0.12], "other_optical_frequencies_cm-1": [44, 65, 77, 83, 131, 168, 191, 242, 252, 319, 347], "highest_polar_longitudinal_frequency_cm-1": 365}, "measured": ["Measured on Cu2BaSnS4 (trigonal P31): electronic permittivity 4.8 (film, spectroscopic ellipsometry)."], "structure": {"cell": {"a": 6.389, "c": 15.718}, "sites": [["Ba", "3a", 0.4261, 0, "1/3"], ["Cu", "6c", 0.0635, 0.4321, 0.4214], ["Sn", "3b", 0.2945, 0, "5/6"], ["S", "6c", 0.0601, 0.5582, 0.0469], ["S", "6c", 0.1124, 0.7653, 0.502]], "relaxed_in": "r²SCAN", "starting_structure": "a calculated one from the Materials Project"}, "ground_state": {"method": "r²SCAN", "program": "dft", "energy_above_hull_meV_per_atom": 0, "magnetic_order": "none"}, "notes_on_the_results": {"notes": ["The k-mesh may be coarse for the vibrations. It wasn't refined further, since a small error in their forces would change the static permittivity by under 4%.", "The least direct gap is only 0.77 eV in r²SCAN, whose gaps are usually too narrow, so the electronic permittivity and the figures that grow with it may be too large. In our tests r²SCAN's ε∞ was 7% above measurement in GaAs, but 29% in Cu₂O, whose band edge has d states.", "Of the 3.76 that the ions add to the mean permittivity, 0.62 comes from the vibration at 179 cm⁻¹ (kinetic energy 81% S), 0.51 from that at 201 cm⁻¹ (85% S) and 0.46 from that at 190 cm⁻¹ (78% S, 12% Ba and 11% Sn). The lowest vibration that adds 0.1 or more is at 63 cm⁻¹ (42% Ba, 28% Cu, 19% S and 10% Sn), and adds 0.13. The polar vibrations' mean frequency, weighted by what each adds and taken over inverse squares, is 136 cm⁻¹.", "The lowest optical vibration's kinetic energy is 39% Ba, 26% Cu, 18% S and 17% Sn, and the highest one's 84% S and 15% Sn."]}, "run_times": {"this_property": ["r²SCAN DFPT Γ-point phonons, permittivity and Born charges with their ground state (24 atoms, 72 k-points, further k-points of its own for the field's response): 6.9 min on 16 vCPUs (Intel Xeon 6975P-C)."]}}